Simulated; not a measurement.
{"formula": "Li2MoO4", "space_group": "R-3", "property": "relaxed structure and ground state", "method": {"name": "optB86b-vdW", "program": "VASP 6.6.1", "in_general": "The crystal is relaxed with density functional theory in VASP, a plane-wave PAW code, using optB86b-vdW, a nonlocal van der Waals functional, with spin. DFT starts from a learned potential's guess (PET-MAD or PET-OMat) where that lies near the starting structure, and from the starting structure too where the guess goes far. A few collinear magnetic orders are tried wherever a moment survives, and the relaxation keeps the starting symmetry unless such an order lowers it. All this is at 0 K, for perfectly ordered crystals, without zero-point energy, spin–orbit coupling or a Hubbard U. VASP gives the energies, forces and stresses, and our own optimiser moves the atoms and the cell, with the stress corrected for the finite cutoff."}, "values": {"volume_Å3_per_atom": 13.61, "density_g_per_cm3": 3.03, "formation_energy_eV_per_atom": -2.293, "band_gap_eV": 4.35, "least_direct_gap_eV": 4.39, "magnetic_order": "none"}, "structure": {"cell": {"a": 14.367, "c": 9.593}, "sites": [["Li", "18f", 0.0193, 0.2116, 0.4143], ["Li", "18f", 0.0231, 0.2137, 0.0847], ["Mo", "18f", 0.0193, 0.2148, 0.7495], ["O", "18f", 0.0015, 0.3284, 0.7486], ["O", "18f", 0.0877, 0.2136, 0.5954], ["O", "18f", 0.0892, 0.2145, 0.903], ["O", "18f", 0.0985, 0.2092, 0.25]], "relaxed_in": "optB86b-vdW", "starting_structure": "a measured one from the Crystallography Open Database", "before_relaxation": {"space_group": "R-3", "cell": {"a": 14.318, "c": 9.576}, "sites": [["Li", "18f", 0.0194, 0.2117, 0.4139], ["Li", "18f", 0.0242, 0.2136, 0.0851], ["Mo", "18f", 0.0193, 0.2151, 0.7494], ["O", "18f", 0.0019, 0.3283, 0.7487], ["O", "18f", 0.0875, 0.2138, 0.5965], ["O", "18f", 0.0889, 0.2145, 0.9019], ["O", "18f", 0.0996, 0.2098, 0.2502]]}}, "measured": ["Measured at 150 K: a = 14.318 Å and c = 9.576 Å (Yip et al., Dalton Transactions, 2009; COD 7024042). The relaxed volume is 0.9% larger. In the measured cell, the relaxed fractional coordinates put every atom within 0.02 Å of its measured place."], "notes_on_the_results": {"notes": ["Relaxed Li₂MoO₄: space group R-3, 42 atoms in the primitive cell, 13.61 Å³ per atom, 3.03 g/cm³", "Neighbours: Li1 and Li2 have 4 O at 1.94 to 1.99 Å [LiO₄ tetrahedron, angles 100 to 116°]. Mo has 4 O (1 at 1.77 and 3 at 1.78 Å) [MoO₄ tetrahedron]. O1, O2, O3 and O4 have 1 Mo at 1.77 to 1.78 Å and 2 Li at 1.94 to 1.99 Å. The shortest Li–Li distance is 3.16 Å and Li–Mo 3.22 Å.", "Formation energy: −2.293 eV per atom, from bcc Li (space group Im-3m), bcc Mo (space group Im-3m) and O₂ molecules.", "Magnetism: no moments survive from a start with parallel spins.", "Band gap (optB86b-vdW): 4.35 eV, indirect, from Γ to a point near the zone-boundary point k = (1, 0, 0). The least direct gap is 4.39 eV, at a point near k = (0.84, −0.83, 0.04). Here k is in the reciprocal axes of the conventional cell."]}, "run_times": {"this_calculation": ["The learned potential PET-MAD, first guess at the structure, which DFT may not use (42 atoms): 11 s on 4 vCPUs (AMD EPYC).", "VASP, optB86b-vdW single point, 2 runs (42 atoms): 90 s (2×2×2 k-mesh, spin-polarised, light settings) and 5.7 min (54 k-points) on 32 vCPUs (AMD EPYC).", "The learned potential PET-OMat, finite-difference Hessian to precondition DFT's relaxation (42 atoms): 13 s on 4 vCPUs (AMD EPYC).", "VASP, optB86b-vdW relaxation (42 atoms, 2×2×2 k-mesh, 3 steps): 5.5 min on 32 vCPUs (AMD EPYC).", "VASP, optB86b-vdW single point with band energies (42 atoms, 3×3×3 k-mesh, bands at 90 k-points): 20 min on 32 vCPUs (AMD EPYC).", "Together these used 17 vCPU-hours."]}}